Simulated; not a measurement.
{"formula": "LaRhTe", "space_group": "P6_3/mmc", "property": "Bader charges", "method": {"name": "r²SCAN, with Bader's analysis of the density", "program": "our DFT code", "known_error": "In our tests on over 100 crystals, our DFT code's and VASP's mean charges of an element differed by 0.01 e in the median, and by about 0.3 e at most, in perchlorates, where our DFT code's match a calculation with all the electrons."}, "notes": ["A Bader charge is not an oxidation state: in a salt it's usually smaller, and in an alloy it also counts how the atoms share the space.", "Our own script averages the atoms' charges, and gives any maximum of the density on a bond between two like atoms of a non-metal or metalloid to those atoms.", "Electrons between the atoms, as in an electride, count as an atom's unless the density has a maximum there.", "The values leave out spin–orbit coupling."], "structure": {"cell": {"a": 4.526, "c": 8.32}, "sites": [["La", "2a", 0, 0, 0], ["Rh", "2c", "1/3", "2/3", 0.25], ["Te", "2d", "1/3", "2/3", 0.75]], "relaxed_in": "r²SCAN", "starting_structure": "a calculated one, made by putting other elements into a structure from the Materials Project or the Crystallography Open Database and relaxing it with the learned potential PET-OMat"}, "values": {"mean_charges_e": {"La": 1.59, "Rh": -0.88, "Te": -0.7}, "mean_basin_volumes_Å3": {"La": 22.1, "Rh": 23.4, "Te": 28.2}}, "ground_state": {"method": "r²SCAN", "program": "our DFT code", "energy_above_hull_meV_per_atom": 22, "magnetic_order": "none"}, "run_times": {"this_property": ["Our DFT code, r²SCAN single point with Bader charges (6 atoms, 726 k-points): 23 s on 4 vCPUs (Intel Xeon)."]}}